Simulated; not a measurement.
{"film": "amorphous As₂Se₃", "gas": "NO", "method": "Plane-wave PAW DFT in VASP 6.6.1, at Γ, in fixed periodic cells with one neutral molecule or atom of the gas. The learned potential PET-MAD-S 1.6, with D3, proposed the sites and paths, and chose the optimiser's steps. It knows no spin, so it was shown N₂ in place of NO. The search can therefore miss places where NO takes an electron from the film or reacts with it. Any structure here was then relaxed on r²SCAN+rVV10's own forces, with a cutoff of 400 eV and VASP's standard PAW datasets for most non-metals. Those settings also gave the vibrations, and leave multiple bonds such as N₂'s about 1% too long. Energies are single points at those structures, with more accurate datasets and a cutoff of 600 eV, in r²SCAN+rVV10, rev-vdW-DF2, PBE0-D3(BJ) and r²SCAN. The last lacks long-range dispersion, and any of them may prefer another site or path than the first's. NO is held in its doublet, and DFT tried it both ways round at each proposed place. Energies have no zero-point or thermal term, unless they say so.", "cells": "The film is modelled by 6 periodic cells, with no surface, which were chosen from 10 for a low energy and a wide gap. First a learned NEP potential quenched them from the melt at a median of about 0.5 K/ps under 0.3 GPa, and the learned PET-MAD-S 1.6 annealed those. r²SCAN, in an earlier build of our DFT code, then aged each by keeping whichever of over 100 local disturbances lowered it, and r²SCAN+rVV10 relaxed it to zero stress. This case tried 5 of them, with their atoms relaxed again in VASP.", "check_against_measurements": "This case has no verdict of its own. r²SCAN+rVV10's medians, with zero-point energy, were compared with measurements by marks that were set beforehand. For He, Ne, H₂, O₂, Ar and N₂ in plain, melt-quenched amorphous SiO₂ they're 0.07 eV from silica glass's heats of solution on average, and five bind too strongly. That passes the mark of 0.1 eV, but is 64% of their mean size, so it shows little more than that they're small. SiO₂ of ordinary density that was built by bond switching does the same.", "known_errors": "These are in r²SCAN+rVV10, with percentages of the values' mean size. A case's cells scatter by 0.12 eV (33%) on average, as a standard deviation, so a median of five is itself rough. In cells of 22 films, nearly all of light elements, eight k-points, relaxing at the final settings, or single points in a second code (our DFT code) each moved the value by at most 0.006 eV (under 2%) on average, as did eight copies of the cell with one molecule, in the learned potential. A harder search from another seed found a site more than 0.05 eV lower in 1 of 30 cells, by 0.38 eV (57% of that one).", "film_alone": {"atoms_in_a_cell": {"As": 42, "Se": 63}, "density_g_per_cm3": 4.41, "median_gap_at_Γ_eV": {"r²SCAN+rVV10": 1.4, "rev-vdW-DF2": 1.16, "PBE0-D3(BJ)": 2.58, "r²SCAN": 1.42}}, "definitions": "A cell's energy of solution is that of moving one molecule or atom from the vacuum to the lowest site found in that cell, and is negative where it binds. The gas has to stay whole, with no new covalent bond, though it may bind to a metal's ion, and H₂O, NH₃, HF and H₂ to any cation. The potential relaxed it from dozens of starts in each cell, and r²SCAN+rVV10 from the lowest few of those. A real film also has rare sites that cells so small lack, which could hold the first of a gas more tightly. The gas's vibrations are harmonic, with the film held. One whose force constant is negative or under 0.05 eV/Å² is listed as soft, and is raised to that wherever it's used. The film's strain energy is that of its atoms as they stand, with the gas taken away, minus the relaxed film's. Two of the film's atoms count as bonded up to 0.33 Å beyond their covalent radii's sum, but not a metal to a metal, Si or Ge, nor two cations that only share an edge. A bond is listed as broken or made only if their distance also changes by more than 0.5 Å.", "cells_with_a_value": 5, "free_gas_in_r²SCAN+rVV10": {"bonds_Å": [1.165], "wavenumbers_per_cm": [1990]}, "median_energy_of_solution_eV": {"r²SCAN+rVV10": -0.34, "rev-vdW-DF2": -0.37, "PBE0-D3(BJ)": -0.19, "r²SCAN": -0.1}, "methods_with_dispersion_agree": {"on_the_sign": true, "spread_eV": 0.18, "as_a_percent_of_r²SCAN+rVV10's": 53}, "r²SCAN+rVV10's_median_with_the_gas's_zero-point_energy_eV": -0.31, "by_cell": {"cell 1": {"energy_above_the_free_gas_eV": {"r²SCAN+rVV10": -0.31, "rev-vdW-DF2": -0.32, "PBE0-D3(BJ)": -0.19, "r²SCAN": -0.06}, "r²SCAN+rVV10": {"zero-point_energy_above_the_free_gas's_eV": 0.03, "gas's_wavenumbers_per_cm": [60, 90, 90, 110, 210, 1840], "gas's_bonds_Å": [1.175], "nearest_contacts_Å": "N···Se 2.91, O···As 2.95, N···As 3.18, O···As 3.25, N···As 3.35, O···Se 3.36", "gas's_Bader_charge": -0.15, "gas's_share_of_its_free_spin": 0.95, "from_its_centre_to_the_untouched_film's_nearest_atom_Å": 2.7, "film's_largest_move_Å": "Se 0.48", "film's_strain_energy_eV": 0.04, "film's_bonds_changed": "none", "gas's_atoms_from_its_centre_Å": "N -0.17 -0.09 0.59; O 0.15 0.08 -0.52", "film's_atoms_within_4_Å_of_that_centre": "Se -2.81 1.07 1.01; As 0.17 3.32 -0.27; As 1.48 -1.31 -2.75; As 1.98 -2.08 1.83; Se -0.44 -3.54 -0.86; As -0.35 -2.80 2.57; Se 2.02 0.97 -3.17; Se -2.10 1.85 -2.76"}}, "cell 2": {"energy_above_the_free_gas_eV": {"r²SCAN+rVV10": -0.35, "rev-vdW-DF2": -0.42, "PBE0-D3(BJ)": -0.23, "r²SCAN": -0.1}, "r²SCAN+rVV10": {"zero-point_energy_above_the_free_gas's_eV": 0.03, "gas's_wavenumbers_per_cm": [60, 90, 150, 180, 230, 1820], "gas's_bonds_Å": [1.174], "nearest_contacts_Å": "N···Se 2.90, N···As 2.92, O···Se 2.98, O···Se 3.23, N···Se 3.29, N···Se 3.30", "gas's_Bader_charge": -0.15, "gas's_share_of_its_free_spin": 0.91, "from_its_centre_to_the_untouched_film's_nearest_atom_Å": 2.76, "film's_largest_move_Å": "Se 0.39", "film's_strain_energy_eV": 0.08, "film's_bonds_changed": "none", "gas's_atoms_from_its_centre_Å": "N -0.53 -0.29 0.15; O 0.47 0.26 -0.14", "film's_atoms_within_4_Å_of_that_centre": "Se -0.07 0.81 -3.01; Se -0.28 -3.17 0.48; As -1.76 0.34 2.73; Se 1.81 -0.21 2.76; Se -2.60 2.04 1.24; As 2.30 0.44 -3.04; Se 0.81 3.46 1.45; Se -3.08 -1.47 1.86; As 1.92 -3.10 1.57"}}, "cell 3": {"energy_above_the_free_gas_eV": {"r²SCAN+rVV10": -0.36, "rev-vdW-DF2": -0.43, "PBE0-D3(BJ)": -0.16, "r²SCAN": -0.1}, "r²SCAN+rVV10": {"zero-point_energy_above_the_free_gas's_eV": 0.03, "gas's_wavenumbers_per_cm": [90, 100, 130, 150, 260, 1810], "gas's_bonds_Å": [1.175], "nearest_contacts_Å": "N···Se 2.75, N···As 2.91, O···Se 3.12, O···Se 3.17, O···Se 3.21, N···As 3.23", "gas's_Bader_charge": -0.18, "gas's_share_of_its_free_spin": 0.9, "from_its_centre_to_the_untouched_film's_nearest_atom_Å": 2.8, "film's_largest_move_Å": "As 0.68", "film's_strain_energy_eV": 0.08, "film's_bonds_changed": "none", "gas's_atoms_from_its_centre_Å": "N -0.14 0.42 -0.45; O 0.13 -0.36 0.39", "film's_atoms_within_4_Å_of_that_centre": "Se -2.88 0.38 -0.74; As -1.77 -0.12 -2.80; As 0.25 3.08 1.34; Se 3.19 -0.86 0.77; Se -1.79 -2.89 0.25; Se 2.36 2.45 0.30; Se 0.82 0.07 3.49; Se 2.48 -0.59 -2.66; Se -2.51 0.48 2.67; As -1.13 -1.33 3.37; As 0.88 -2.40 -2.92; Se -0.84 2.09 -3.23"}}, "cell 4": {"energy_above_the_free_gas_eV": {"r²SCAN+rVV10": -0.34, "rev-vdW-DF2": -0.37, "PBE0-D3(BJ)": -0.21, "r²SCAN": -0.08}, "r²SCAN+rVV10": {"zero-point_energy_above_the_free_gas's_eV": 0.03, "gas's_wavenumbers_per_cm": [80, 100, 110, 160, 210, 1870], "gas's_bonds_Å": [1.17], "nearest_contacts_Å": "N···As 2.83, N···Se 2.95, O···As 3.20, O···Se 3.31, O···Se 3.37, N···Se 3.40", "gas's_Bader_charge": -0.11, "gas's_share_of_its_free_spin": 0.91, "from_its_centre_to_the_untouched_film's_nearest_atom_Å": 3.03, "film's_largest_move_Å": "Se 0.29", "film's_strain_energy_eV": 0.04, "film's_bonds_changed": "none", "gas's_atoms_from_its_centre_Å": "N -0.08 0.51 0.35; O 0.07 -0.45 -0.31", "film's_atoms_within_4_Å_of_that_centre": "As -2.76 1.40 0.62; Se 1.39 2.75 -0.91; Se 3.32 0.29 0.48; Se -0.52 -2.21 2.51; As -0.72 -1.30 -3.29; Se -2.62 1.71 -1.81; Se -1.70 -3.24 -0.54; As 2.43 1.28 2.55; Se 1.36 -3.31 1.58"}}, "cell 5": {"energy_above_the_free_gas_eV": {"r²SCAN+rVV10": -0.32, "rev-vdW-DF2": -0.35, "PBE0-D3(BJ)": -0.19, "r²SCAN": -0.1}, "r²SCAN+rVV10": {"zero-point_energy_above_the_free_gas's_eV": 0.02, "gas's_wavenumbers_per_cm": [60, 80, 100, 110, 200, 1820], "gas's_bonds_Å": [1.177], "nearest_contacts_Å": "N···Se 2.86, O···As 3.17, O···Se 3.22, N···As 3.33, N···As 3.35, O···As 3.36", "gas's_Bader_charge": -0.16, "gas's_share_of_its_free_spin": 0.96, "from_its_centre_to_the_untouched_film's_nearest_atom_Å": 2.9, "film's_largest_move_Å": "Se 0.46", "film's_strain_energy_eV": 0.05, "film's_bonds_changed": "none", "gas's_atoms_from_its_centre_Å": "N -0.20 -0.11 0.59; O 0.17 0.09 -0.51", "film's_atoms_within_4_Å_of_that_centre": "Se -1.06 -2.82 0.88; As 1.93 2.22 1.68; As 0.45 -3.22 -1.03; As -1.68 2.88 0.86; As -1.59 1.28 -2.86; Se 2.46 -2.76 0.21; Se 0.54 3.67 0.31; Se 1.73 0.57 -3.29; Se -3.55 -0.84 -1.55"}}}, "run_times": ["r²SCAN+rVV10 relaxation and vibrations of the free gas, in VASP (2 atoms): 623 s on 16 vCPUs (Intel Xeon).", "single points in r²SCAN+rVV10, then rev-vdW-DF2, then r²SCAN, then PBE0-D3(BJ), in VASP, 11 runs (2 to 107 atoms): 379 to 17,123 s each on 16 vCPUs (AMD EPYC, Intel Xeon).", "r²SCAN+rVV10 relaxation of the film alone, in VASP, 14 runs (105 atoms): 511 to 4,583 s each on 16 vCPUs (AMD EPYC, Intel Xeon).", "the search for sites and paths with the learned potential PET-MAD-S 1.6, 5 runs (107 atoms): 2,601 to 9,592 s each on 16 vCPUs (AMD EPYC).", "r²SCAN+rVV10 relaxation of the gas at a site, in VASP, 38 runs (107 atoms): 1,315 to 5,990 s each on 16 vCPUs (AMD EPYC, Intel Xeon).", "r²SCAN+rVV10 search for the saddle at a top, in VASP, 76 runs (107 atoms): 1,813 to 20,824 s each on 16 vCPUs (AMD EPYC, Intel Xeon).", "r²SCAN+rVV10 relaxations from both sides of the highest top, in VASP, 5 runs (107 atoms): 8,921 to 12,344 s each on 16 vCPUs (AMD EPYC, Intel Xeon).", "single points in VASP, with no result as it ran out of memory, 5 runs: 3,515 to 4,493 s each on 16 vCPUs (AMD EPYC, Intel Xeon).", "single points in r²SCAN+rVV10, then rev-vdW-DF2, then r²SCAN, then PBE0-D3(BJ), in VASP, 5 runs (107 atoms): 7,376 to 11,692 s each on 32 vCPUs (AMD EPYC, Intel Xeon).", "single points in r²SCAN+rVV10, in VASP, 10 runs (105 atoms): 718 to 1,032 s each on 16 vCPUs (AMD EPYC, Intel Xeon).", "r²SCAN+rVV10 vibrations of the gas in the held film, in VASP, 10 runs (107 atoms): 2,496 to 5,387 s each on 16 vCPUs (AMD EPYC, Intel Xeon)."]}